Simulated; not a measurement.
{"property": "energy of a planar fault in a random alloy", "host": "Ag", "host_structure": "fcc", "alloy": "Ag(1−x)Zn(x) at x = 0.083", "fault": "intrinsic stacking fault on (1 1 1)", "series": ["The intrinsic stacking fault on (1 1 1) in fcc Ag(1−x)Zn(x)", "The intrinsic stacking fault on (1 1 1) in fcc Ag with a guest on a twelfth of the sites of Ag"], "definition": "The energy is the excess over the same cell before it slips, for each unit of area. It's the mean over six planes, each slipped in turn, with no atoms changing places, and so with no segregation. The alloy is taken as random, in the host's structure, and needn't be stable so.", "method": "r²SCAN, with plane waves and PAW, in a leaning periodic cell of 72 atoms with no vacuum, and one fault in its 14 Å. The cell is a special quasirandom one of our own making, with as many guests in each plane, annealed so that their pairs, and the changes in those on slipping, are near a random alloy's. Its volume and atoms were relaxed. After each slip the atoms and the cell's height relaxed again. The plane waves faded out smoothly about a cutoff of 420 eV, with Gaussian smearing of 0.2 eV, and energies are taken to zero width. It was relaxed on 3×3×2 k-points, and its energy is on 6×6×4. The DFT code's search for lower electronic states ran on each final structure, on the coarser mesh, and included magnetic ones. PBEsol and RPBE repeated every slip as single points on r²SCAN's structures, at 330 and 330 eV. The structures were scaled by 0.988 for PBEsol and 1.026 for RPBE, which brings the pure host to that functional's own volume. There is no spin–orbit coupling, and no vibration or temperature. r²SCAN took 3 such cells, from different seeds, and the energy is their mean. The other methods took the first alone, and add r²SCAN's change from that to the mean. The details below are the first's.", "known_errors": "The changes from the pure host missed their check against six measured alloys, of Cu, Ag, Ni and Ge. All fell, as measured, but five fell too far, and the median error was 91% (19 mJ/m²). In Cu that can take the energy below zero, where the measured ones stay positive. The one semiconductor was GeSi, whose measured change is within its own error. Real alloys needn't be random. Denser k-meshes moved three metallic alloys' energies by about 2 mJ/m² or less, which is up to a third of a small one. Six pure metals in this short cell were within 3 mJ/m² of their own records, which is 16% for Ag. Dilute cells from different seeds can be alike, and then understate the error. ", "fault_energy_mJ_per_m2": {"r2SCAN": 12.2, "PBEsol": 15.7, "RPBE": 8.1}, "by_cell_r2SCAN_mJ_per_m2": [12.3, 12.3, 11.9], "by_slip_mJ_per_m2": {"r2SCAN": [12.5, 13.5, 13.1, 12.2, 11.0, 11.2], "PBEsol": [16.0, 14.2, 16.8, 18.9, 14.8, 14.2], "RPBE": [8.1, 7.7, 9.1, 9.3, 7.8, 7.1]}, "standard_deviation_of_single_slips_r2SCAN_mJ_per_m2": 1.0, "at_the_fault_r2SCAN": {"on_the_coarser_mesh_mJ_per_m2": -1.7, "bonds_across_a_plane": {"Ag–Ag": {"count": 30.3, "mean_ang": 2.894}, "Ag–Zn": {"count": 5.3, "mean_ang": 2.853}, "Zn–Zn": {"count": 0.3, "mean_ang": 2.894}}}, "before_the_slip_r2SCAN": {"a_ang": 4.084, "a_over_the_host's": 0.9949, "bonds_in_the_cell": {"Ag–Ag": {"count": 362.0, "mean_ang": 2.894}, "Ag–Zn": {"count": 68.0, "mean_ang": 2.857}, "Zn–Zn": {"count": 2.0, "mean_ang": 2.889}}, "mean_bader_charges_e": {"Ag": -0.03, "Zn": 0.3}, "cell_ang": [[8.664, -5.002, 0.0], [0.0, 10.004, 0.0], [0.0, 0.0, 14.148]], "atoms_ang": ["Ag 1.448 0.812 1.159", "Ag 2.875 3.361 1.198", "Ag 4.317 0.839 1.157", "Ag 5.782 3.342 1.160", "Ag 7.251 0.884 1.211", "Zn -0.010 8.333 1.175", "Ag 1.409 5.897 1.212", "Ag 2.872 -1.637 1.138", "Ag 4.332 5.855 1.177", "Ag 5.799 -1.655 1.198", "Ag 7.241 -4.195 1.177", "Ag 0.008 3.349 1.177", "Ag 2.871 1.667 3.537", "Ag 4.330 4.170 3.542", "Ag 5.767 1.667 3.537", "Ag 7.255 4.111 3.501", "Zn 0.000 6.669 3.537", "Ag 1.413 -0.890 3.494", "Ag 2.889 6.669 3.537", "Ag 4.330 -0.836 3.532", "Ag 5.800 -3.335 3.537", "Ag 7.255 -0.776 3.573", "Ag 0.009 1.667 3.537", "Ag 1.413 4.224 3.580", "Ag 0.008 -0.014 5.897", "Ag 1.448 2.523 5.915", "Ag 2.875 -0.026 5.876", "Ag 4.317 2.496 5.917", "Ag 5.782 -0.007 5.914", "Ag 7.251 2.451 5.863", "Zn -0.010 5.006 5.899", "Ag 1.409 7.442 5.863", "Ag 2.872 4.972 5.936", "Ag 4.332 -2.520 5.897", "Ag 5.799 4.990 5.876", "Ag 7.241 -2.475 5.897", "Ag 1.458 0.852 8.255", "Zn 2.895 3.319 8.269", "Ag 4.321 0.850 8.261", "Ag 5.760 3.327 8.235", "Ag 7.249 0.833 8.247", "Ag 0.005 8.320 8.281", "Ag 1.430 5.816 8.250", "Ag 2.882 -1.670 8.241", "Ag 4.311 5.802 8.254", "Ag 5.767 -1.671 8.271", "Ag 7.219 -4.173 8.249", "Ag 0.025 3.344 8.228", "Ag 2.886 1.667 10.611", "Ag 4.315 4.150 10.587", "Ag 5.831 1.667 10.611", "Ag 7.237 4.144 10.613", "Zn 0.006 6.669 10.611", "Ag 1.442 -0.841 10.636", "Ag 2.843 6.669 10.611", "Ag 4.315 -0.815 10.635", "Ag 5.757 -3.335 10.611", "Ag 7.237 -0.809 10.609", "Ag -0.017 1.667 10.611", "Ag 1.442 4.176 10.587", "Ag 0.025 -0.009 12.994", "Ag 1.458 2.483 12.968", "Zn 2.895 0.016 12.953", "Ag 4.321 2.485 12.961", "Ag 5.760 0.007 12.987", "Ag 7.249 2.502 12.975", "Ag 0.005 5.019 12.941", "Ag 1.430 7.523 12.972", "Ag 2.882 5.005 12.981", "Ag 4.311 -2.468 12.968", "Ag 5.767 5.006 12.951", "Ag 7.219 -2.496 12.973"]}, "run_times": ["r²SCAN relaxation of the perfect crystal, in the DFT code (1 atoms): 11 s on 8 vCPUs (AMD EPYC).", "r²SCAN relaxation and single point of the perfect alloy, in the DFT code, 3 runs (72 atoms): 599 to 757 s each on 16 vCPUs (AMD EPYC, Intel Xeon).", "r²SCAN relaxation and single point of the alloy, slipped on one plane, in the DFT code, 18 runs (72 atoms): 525 to 1,927 s each on 16 vCPUs (AMD EPYC, AMD EPYC 9755, Intel Xeon).", "PBEsol search for the perfect crystal's volume, in the DFT code (1 atoms): 5 s on 8 vCPUs (AMD EPYC).", "PBEsol single points on r²SCAN's structures, in the DFT code, 7 runs (72 atoms): 191 to 459 s each on 16 vCPUs (AMD EPYC, AMD EPYC 9755, Intel Xeon).", "RPBE search for the perfect crystal's volume, in the DFT code (1 atoms): 6 s on 8 vCPUs (AMD EPYC).", "RPBE single points on r²SCAN's structures, in the DFT code, 7 runs (72 atoms): 163 to 466 s each on 16 vCPUs (AMD EPYC, AMD EPYC 9755, Intel Xeon)."]}